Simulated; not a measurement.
{"defect": "Ta in place of Al", "place": "0.1 Å into the amorphous InGa₃Zn₂O₈ from interface 1, amorphous InGa₃Zn₂O₈ under amorphous Al₂O₃", "stack": "amorphous Al₂O₃ on amorphous InGa₃Zn₂O₈", "series": ["an impurity on one Al site of amorphous Al₂O₃ (at atom Al149) in a stack of amorphous Al₂O₃ on amorphous InGa₃Zn₂O₈, by its element"], "model": "The clean cell has 270 atoms and is 11.0 × 11.0 Å in the plane. It repeats 14 Å of amorphous InGa₃Zn₂O₈ and 11 Å of amorphous Al₂O₃, with no vacuum. The periodic stack has 14 Å of amorphous InGa₃Zn₂O₈ and 11 Å of amorphous Al₂O₃, with two abrupt interfaces and no hydrogen. Both glasses were melted and quenched together, with walls to keep their cations from mixing, on the learned potential NEP89, and then annealed on the learned potential PET-MAD, while a restraint kept the layers from polarising along the normal. This one was chosen from 8 that r²SCAN relaxed, by their energies, gaps, built-in fields and odd coordinations. It was quenched as InGaZnO₄, and Ga then replaced half of the In, evenly in depth and on the sites with fewer neighbours. r²SCAN aged it by keeping whichever of 1022 local disturbances lowered it, and relaxed its atoms and its period at a fixed area. The glass rearranged on that replacement, with atoms moving by up to 2.2 Å, so a site may have other neighbours than in the InGaZnO₄ stack. It is one model of many possible local structures.", "method": "Plane-wave PAW DFT in our DFT code, with waves that fade out about a cutoff of 510 eV and end at 561, the one k-point (¼, ¼, ¼) and 0.01 eV of Gaussian smearing. The meta-GGA r²SCAN and the screened hybrid HSE06 each relaxed all the atoms, at a fixed lattice. The learned potential PET-MAD, which knows no charge, relaxed 42 starts near this site and proposed 10 forms. Rough neutral single points, and then the relaxed states' orbitals, suggested which charges could be stable with the Fermi level between about 0.0 and 4.5 eV on HSE06's scale below. No charge past ±4 was tried, nor past ±2 in a cell that differs from the clean one only by an O atom or an added H. r²SCAN relaxed the likeliest forms, and some that were built by rule, with the charge +2, +1 or 0. In each charge that it held, it also relaxed any new form among the lowest two that another learned potential found from those forms and 32 or more distortions. That search had two rounds, whose starts and forms are counted together, repeats included. The second had more and other distortions, and handed up to twice as many forms to r²SCAN. HSE06 relaxed the lowest of them and further starts, with the charge +2 or +1. Each charge's lowest state was then solved again, in every functional, with a free spin and a search for lower electronic states. A charge counts only if it stays at the defect. Its periodic images are removed by this study's own solution of Komsa and Pasquarello's model, with a Gaussian charge and a fitted dipole between layers of calculated permittivity, lined up at the far atoms. As a check, HSE06 relaxed each state again in a cell of twice the area, without that search. A layer's band edges are calculated apart, in the same functional on a k-mesh, and lined up by the potential at its inner atoms. They are the bulk material's, and lack a thin layer's confinement, though a monolayer's are those of the lone sheet. A crystal's have r²SCAN's shift from spin–orbit coupling, which nothing else has, and a glass's lie in the tails of its bands. No energy has vibrations or temperature.", "known_errors": "Against 10 measured levels of dangling bonds at Si and SiC under SiO₂, HSE06 was 0.58 eV off on average (28% of the gap). That failed our check, as it did no better between like cases than predicting no change. On Si its +1/0 levels were on average 0.31 eV too low (28%), and its 0/−1 levels 0.13 eV too high (12%). On SiC those of a C adatom over a second-layer C, which may not be the measured centre, were 2.01 eV too high (62%). Against 46 measured levels of main-group defects in bulk crystals, placed in the middle of such stacks' channels, HSE06 gave a value for 43, and was 0.13 eV off on average (7% of the gap). That missed our marks, but beat predicting no change between like cases. Against 24 measured levels of transition metals placed likewise, HSE06 was 0.18 eV off on average (13% of the gap). That passed our check. Against 9 measured levels in insulators, which are less surely assigned, HSE06 gave a value for 7, and was 0.54 eV off on average (8% of the insulator's calculated gap), mostly too low. That missed our marks, but beat predicting no change between like cases. Against 36 measured valence offsets at insulators, HSE06 was 0.73 eV off on average (36% of their size), mostly too low. That missed our marks, but beat predicting no change between like cases. HSE06's isotropic hyperfine couplings were a median of 22% from 9 measured ones. That missed our marks, but beat predicting no change between like cases. A 4×4 k-mesh moved r²SCAN's formation energies of seven defects by up to 0.03 eV (about 1%) in a stack on Si that is 12 Å wide, and a Si vacancy's by 0.18 eV (about 5%) in one of 11 Å. The search for forms had one round unless the method says two, and it can miss a lower one, above all in a glass. After one round, a harder search put some charge over 0.1 eV lower in r²SCAN in 18 of 70 random defects, by 0.55 eV on average (19% of those formation energies) and up to 1.3. After two, a third round did so in 8 of 50 others, by 0.47 eV on average (23% of those formation energies) and up to 1.0. A state with fewer than two unpaired electrons had our DFT code's light search for lower electronic states, and its standard one lowered none of 180 such states. In 139 defects, VASP's r²SCAN levels on the same structures differed by 0.02 eV on average (0.8% of the first layer's HSE06 gap).", "notes": ["None of the other charges that were tried gave HSE06 a deep level in that range. This cell can't show a shallow level.", "In HSE06 the valence band of amorphous Al₂O₃ reaches into the gap of amorphous InGa₃Zn₂O₈, to 0.26 eV, so a level or a Fermi level under that lies in that band.", "In the cell of twice the area, the stack rearranged far from the defect in charge +2, so that gives no check."], "conventions": "Edges, levels and orbitals count from each functional's own valence edge of amorphous InGa₃Zn₂O₈, where that layer comes nearest to the defect. A formation energy has the Fermi level there, and exchanges atoms with bcc Ta and fcc Al. A solid element has its r²SCAN structure, a dense k-mesh, and no spin unless it's Cr, Mn, Fe, Co or Ni. A hybrid's energy for a metal is a doubtful zero, as the program often warned there of an unstable state, and its search lowered Co and Ni by 0.1 to 0.3 eV an atom. Atoms keep their numbers in the clean stack. The near atoms' places count from the defect's centre, with z across the layers. Each is at its periodic image nearest that, so a bond may cross the cell's edge. An IAO charge is an atom's charge in our DFT code's intrinsic atomic orbitals.", "the_site_in_the_clean_stack_in_HSE06": {"atoms": [{"atom": "Al149", "bonds_angstrom": ["O 1.750", "O 1.772", "O 1.779", "O 1.845", "O 2.184"], "iao_charge": 1.29}]}, "band_edges_eV": {"HSE06": {"amorphous InGa₃Zn₂O₈": {"valence": 0.0, "conduction": 2.86}, "amorphous Al₂O₃": {"valence": 0.26, "conduction": 5.7}}, "HISS": {"amorphous InGa₃Zn₂O₈": {"valence": 0.0, "conduction": 3.81}, "amorphous Al₂O₃": {"valence": 0.2, "conduction": 6.71}}, "TASK": {"amorphous InGa₃Zn₂O₈": {"valence": 0.0, "conduction": 2.71}, "amorphous Al₂O₃": {"valence": 0.15, "conduction": 6.27}}, "r²SCAN": {"amorphous InGa₃Zn₂O₈": {"valence": 0.0, "conduction": 1.71}, "amorphous Al₂O₃": {"valence": 0.19, "conduction": 4.57}}}, "lowest held charges as the Fermi level rises through the gap of amorphous InGa₃Zn₂O₈": {"HSE06": ["+2"], "HISS": ["+2"], "TASK": ["+2"], "r²SCAN": ["+2"]}, "charge_states": [{"charge": "+2", "formation_energy_eV": {"HSE06": -4.5, "HISS": -5.61, "r²SCAN": -2.65}, "in_HSE06": {"net_spin_moment_mu_B": 0, "atoms": [{"atom": "Ta271", "bonds_angstrom": {"O130": 1.901, "O134": 1.908, "O204": 1.921, "O105": 1.95, "O82": 2.114, "O117": 2.382, "O229": 2.453}, "iao_charge": 1.87}, {"atom": "O82", "bonds_angstrom": {"Al153": 1.886, "Al172": 1.901, "Ta271": 2.114}, "bond_angles_degrees": [89.9, 93.7, 125.5], "iao_charge": -0.84, "iao_charge_in_the_clean_stack": -0.87}, {"atom": "Al171", "bonds_angstrom": {"O205": 1.833, "O210": 1.835, "O228": 1.843, "O229": 1.845, "O134": 1.956}, "iao_charge": 1.26, "iao_charge_in_the_clean_stack": 1.26}, {"atom": "Al146", "bonds_angstrom": {"O133": 1.814, "O115": 1.826, "O225": 1.829, "O113": 1.849}, "bond_angles_degrees": [80.3, 93.5, 103.9, 106.6, 110.9, 156.6], "iao_charge": 1.38, "iao_charge_in_the_clean_stack": 1.35}, {"atom": "O213", "bonds_angstrom": {"Al167": 1.775, "Al189": 1.888, "Al186": 1.892}, "bond_angles_degrees": [94.1, 112.4, 119.6], "iao_charge": -0.88, "iao_charge_in_the_clean_stack": -0.85}, {"atom": "Al187", "bonds_angstrom": {"O92": 1.775, "O251": 1.781, "O99": 1.788, "O97": 1.991}, "bond_angles_degrees": [83.6, 86.6, 111.1, 114.9, 118.5, 125.3], "iao_charge": 1.31, "iao_charge_in_the_clean_stack": 1.3}, {"atom": "O249", "bonds_angstrom": {"Al158": 1.829, "Al185": 1.834, "Al159": 2.01}, "bond_angles_degrees": [100.4, 110.3, 113.8], "iao_charge": -0.87, "iao_charge_in_the_clean_stack": -0.86}], "new_bonds_angstrom": {"Ga3–O103": 2.27, "O82–Ta271": 2.11, "O97–Al187": 1.99, "O105–Ta271": 1.95, "O117–Ta271": 2.38, "O130–Ta271": 1.9, "O134–Ta271": 1.91, "Al150–O236": 2.13, "O204–Ta271": 1.92, "O229–Ta271": 2.45}, "broken_bonds_angstrom": {"O82–Al171": 2.49, "Al146–O213": 2.65, "Al187–O249": 2.42}, "largest_move_of_a_host_atom_angstrom": {"within 5 Å": 0.56, "beyond": 0.44}, "localised_orbitals": [{"eV": 5.06, "spin": "both", "filling": 0.0, "share_on_the_near_atoms": 0.77, "largest_shares": {"Ta271": 0.45, "O134": 0.09}}], "included_correction_for_periodic_images_eV": 0.31, "near_atoms_angstrom": {"Ta271": [0.0, 0.0, 0.0], "O130": [-0.21, -0.02, -1.89], "O134": [-1.71, 0.3, 0.78], "O204": [1.6, -1.05, 0.13], "O105": [0.61, 1.78, -0.52], "O82": [0.87, 0.58, 1.83], "O117": [-0.61, -2.16, -0.79], "O229": [-0.47, -1.6, 1.79], "Al172": [1.62, -1.16, 2.03], "Ga8": [1.21, -2.47, -0.97], "Al171": [-1.35, -0.21, 2.63], "In31": [-2.05, -1.08, -2.3], "In40": [0.76, 1.72, -2.72], "Ga25": [-1.71, -2.76, 0.7], "Al169": [0.65, 3.24, 0.43], "Al179": [-3.39, 0.41, -0.04], "O106": [-3.06, -1.68, -0.29], "Al153": [2.54, 1.45, 2.03], "O113": [-0.78, 3.53, 1.38], "O210": [-2.04, 1.43, 3.07], "O228": [-0.69, -0.27, 4.35], "O205": [-2.96, -0.9, 3.16], "O225": [-1.33, -4.65, 0.42], "O133": [0.55, -5.06, 2.25], "Al146": [-1.1, 5.28, 1.89], "O115": [-2.74, 4.55, 2.26], "Al189": [-0.22, 3.71, 5.19], "Al186": [1.04, -5.13, 4.02], "O213": [-0.72, 5.39, 4.51], "Al167": [-1.48, -4.41, 5.58], "O251": [-2.68, -1.35, 8.12], "Al159": [-4.35, -2.04, 7.72], "Al158": [-3.33, -5.07, 8.06], "Al187": [-2.28, -2.0, 9.73], "O97": [-1.7, -0.13, 10.09], "O249": [-3.93, -3.58, 8.94], "O99": [-0.97, -3.16, 10.08], "O92": [-3.45, -1.77, 11.05], "Al185": [5.41, -3.89, 9.66]}}}], "to_add_to_HSE06's_formation_energies_eV": {"with Al from amorphous Al₂O₃ that is in equilibrium with the element O": -7.49}, "charges_tried_and_not_held": {"HSE06": {"+1": "an electron lay in the stack's own empty states, wholly or in part"}, "r²SCAN": {"+1": "an electron lay in the stack's own empty states, wholly or in part", "0": "an electron lay in the stack's own empty states, wholly or in part"}}, "agreement_of_the_functionals": {"formation_energies_of_one_sign": "1 of 1"}, "run_times": ["r²SCAN relaxation in our DFT code, 7 runs (270 atoms): 85 to 503 s each on 16 vCPUs (AMD EPYC, Intel Xeon).", "search of the defect's forms with the learned potential PET-MAD, 2 runs (270 atoms): 252 to 368 s each on 16 vCPUs (AMD EPYC).", "r²SCAN single point with a search for lower states in our DFT code, 2 runs (270 atoms): 137 to 268 s each on 16 vCPUs (AMD EPYC).", "r²SCAN rough single points on the proposed forms in our DFT code, 3 runs (270 atoms): 40 to 119 s each on 16 vCPUs (AMD EPYC).", "relaxations with a learned potential, and not DFT, 2 runs (270 atoms): 9 to 11 s each on one shared H100.", "HSE06 relaxation in our DFT code, 2 runs (270 to 540 atoms): 25 to 29 s each on one H200.", "HSE06 single point with a search for lower states in our DFT code, 2 runs (270 atoms): 588 to 694 s each on 32 vCPUs (AMD EPYC).", "HSE06 relaxation in our DFT code (270 atoms): 371 s on 16 vCPUs (AMD EPYC).", "HSE06 relaxation in our DFT code (270 atoms): 1,003 s on 32 vCPUs (AMD EPYC).", "HISS single point with a search for lower states in our DFT code, 2 runs (270 atoms): 559 to 693 s each on 32 vCPUs (AMD EPYC).", "TASK single point with a search for lower states in our DFT code, 2 runs (270 atoms): 145 to 449 s each on 16 vCPUs (AMD EPYC, Intel Xeon).", "HSE06 relaxation in our DFT code (540 atoms): 80 s on one H100."]}